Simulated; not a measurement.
{"formula": "Ag5BiS4", "space_group": "Pmmn", "property": "Bader charges", "method": {"name": "r²SCAN, with Bader's analysis of the density", "program": "our DFT code", "known_error": "In our tests on over 100 crystals, our DFT code's and VASP's mean charges of an element differed by 0.01 e in the median, and by about 0.3 e at most, in perchlorates, where our DFT code's match a calculation with all the electrons."}, "notes": ["Sites are numbered by element in the order of the structure's list, and are given only where an element's atoms differ by 0.05 e or more.", "A Bader charge is not an oxidation state: in a salt it's usually smaller, and in an alloy it also counts how the atoms share the space.", "Our own script averages the atoms' charges, and gives any maximum of the density on a bond between two like atoms of a non-metal or metalloid to those atoms.", "The values leave out spin–orbit coupling.", "The remaining notes are on the crystal's structure and ground state.", "The ground state's band edges weren't searched for again with spin–orbit coupling, so its gap with that may be too wide. The ground state's two gaps alone don't show whether spin–orbit coupling has inverted the bands.", "r²SCAN puts Cu's and Ag's filled d levels too high, so such a compound's gap is typically 0.6 to 1.1 eV too narrow, and can close."], "caution": "The crystal's structure or ground state is in some doubt; see the notes after the results.", "structure": {"origin_choice": 2, "cell": {"a": 8.278, "b": 9.642, "c": 5.433}, "sites": [["Ag", "2a", 0.25, 0.25, 0.2425], ["Ag", "8g", 0.0666, 0.5402, 0.2577], ["Bi", "2b", 0.25, 0.75, 0.8455], ["S", "4e", 0.25, 0.0418, 0.9114], ["S", "4f", 0.5192, 0.25, 0.4769]], "relaxed_in": "r²SCAN", "starting_structure": "a calculated one from the Alexandria database"}, "values": {"mean_charges_e": {"Ag": 0.38, "Bi": 1.22, "S": -0.78}, "charges_of_unlike_sites_e": {"Ag1": 0.43, "Ag2": 0.37}, "mean_basin_volumes_Å3": {"Ag": 19.8, "Bi": 23.6, "S": 23.5}}, "ground_state": {"method": "r²SCAN", "program": "our DFT code", "energy_above_hull_meV_per_atom": 60, "magnetic_order": "none"}, "notes_on_the_results": {"notes": ["The remaining notes are on the crystal's structure and ground state.", "Another structure of this formula, one built by analogy in space group Cmc2_1, lies 42 meV per atom below the crystal."]}, "run_times": {"this_property": ["Our DFT code, r²SCAN single point with Bader charges (20 atoms, 90 k-points): 46 s on 4 vCPUs (AMD EPYC)."]}}